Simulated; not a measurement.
{"formula": "WFeSn", "space_group": "F-43m", "property": "elastic stiffness", "method": {"name": "r²SCAN, from the stresses under strains of about 1% with the atoms relaxed, at 0 K", "program": "dft", "known_error": "In our tests of r²SCAN on semiconductors and insulators without moments, the bulk modulus was typically 6% from the measured one (167 crystals), and the shear modulus 4%, mostly too high (57)."}, "notes": ["The constants are the independent ones, in Voigt's notation.", "The first three moduli are a polycrystal's, as Hill's means of Reuss's and Voigt's bounds, and they give the sound speeds and the Debye temperature. The hydrostatic bulk modulus is a single crystal's, in the limit of zero pressure. The minimum conductivity is Cahill's estimate of what vibrations alone would carry in the same solid fully disordered, at high temperature, and isn't the crystal's.", "An elastically stable crystal can still have unstable vibrations.", "The values leave out spin–orbit coupling.", "The remaining notes are on the crystal's structure and ground state.", "In an intermetallic compound, boride, carbide or silicide of a transition metal, the gap in r²SCAN can be too wide as well as too narrow."], "values": {"bulk_modulus_GPa": 203, "shear_modulus_GPa": 84.5, "young_modulus_GPa": 223, "poisson_ratio": 0.32, "elastically_stable": true, "elastic_constants_GPa": {"C11": 365, "C12": 122, "C44": 66.0}, "density_g_per_cm3": 11.9, "hydrostatic_bulk_modulus_GPa": 203, "bulk_modulus_bounds_GPa": [203, 203], "shear_modulus_bounds_GPa": [80.7, 88.2], "universal_anisotropy_index": 0.46, "bulk_over_shear_modulus": 2.41, "young_moduli_along_x_y_z_GPa": [304, 304, 304], "linear_compressibilities_along_x_y_z_per_TPa": [1.64, 1.64, 1.64], "longitudinal_sound_speed_km_per_s": 5.15, "transverse_sound_speed_km_per_s": 2.66, "mean_sound_speed_km_per_s": 2.98, "debye_temperature_K": 347, "minimum_lattice_thermal_conductivity_W_per_m_K": 0.89}, "structure": {"cell": {"a": 5.844}, "sites": [["W", "4a", 0, 0, 0], ["Fe", "4c", 0.25, 0.25, 0.25], ["Sn", "4b", 0.5, 0.5, 0.5]], "relaxed_in": "r²SCAN", "starting_structure": "a calculated one from the Open Quantum Materials Database"}, "ground_state": {"method": "r²SCAN", "program": "dft", "energy_above_hull_meV_per_atom": 326, "magnetic_order": "none"}, "run_times": {"this_property": ["r²SCAN relaxation in a fixed cell for the elastic constants, 2 runs (3 atoms, 1,024 k-points): 22 s (3 steps) and 32 s (4 steps) on 4 vCPUs (Intel Xeon)."]}}